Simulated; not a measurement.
{"fragment": "Ni(CH2CHCH2)Cp", "formula": "NiC8H10", "covered_by": "I*, 6 in the cell, or 5.2 a nm²", "abbreviations": {"Cp": "cyclopentadienyl, C5H5"}, "face": "NiSi₂(111)", "about": "Part of a network of reactions for the thermal atomic layer deposition of NiSi2 on itself. The slab was cut from the crystal at rev-vdW-DF2's lattice (a = 5.437 Å), and is 10.9 Å thick, with its lowest 50% of atoms held and Si outermost. In rev-vdW-DF2 it had the lowest surface energy of 18 endings of 9 low-index faces that aren't polar, each in its smallest cell, at chemical potentials midway between those of the film's equilibria with its two neighbouring solids. In rev-vdW-DF2's tests of this slab with Cl, CO and an adatom, a finer k-mesh than the energies' moved an energy of adsorption by up to 0.02 eV (2.5%), a wider cell (where the site was the same) by 0.009 eV (1.1%), and more held layers by 0.01 eV (1.2%), where the percentages are of those energies' mean size.", "method": "Plane-wave PAW DFT in our DFT code. rev-vdW-DF2 made the structures and vibrations, from starts that learned potentials proposed, and r²SCAN+rVV10, optB88-vdW and RPBE are single points on those structures. optB88-vdW is close kin to rev-vdW-DF2, so their agreement shows little. RPBE has no dispersion, so it binds large fragments too weakly, to the slab and to each other. A star marks what is adsorbed. Energies are electronic, with no zero-point energy unless they say so. PET-MAD ran with D3 dispersion. The slab is Ni36Si72, with its lowest 54 atoms held, in a cell of 1.15 nm² by 32.5 Å, with a dipole correction. Its k-mesh is 2×2 shifted for structures and 3×3 shifted for energies, which are extrapolated from a Gaussian smearing of 0.2 eV. Each energy had a search for lower electronic states. rev-vdW-DF2's also tested for a magnet, and the other methods have spin only where it found one. In a bond or a structure the slab's atoms are marked (s) and the layer's (l), and z is from the slab's highest atom under the layer alone. Atoms count as bonded within 1.22 times the sum of their covalent radii plus 0.1 Å, and hollows of different stacking aren't told apart. Wavenumbers are with the slab held still, so by the reduced mass the stretch of a bond to one of its atoms is too low, by up to about half where that atom is much the lighter. The layer is held still too, so the stretch of a heavy atom's bond to one of its light atoms can be several times too low. The layer's copies are spectators, and whatever the equation names is added to them. Every structure has that same count, which stay whole on the slab but are arranged anew, and its energy is taken against the layer alone, as its own search arranged it, which needn't be the lowest way. What is added can squeeze the spectators into the rest of a small cell, which can cost more than on a wide face at this coverage. Only a metal atom that is added, bare or in a complex, may bond to spectators, and not if one of its ligands is their like. Any other bond to one counts as another species, and so as another step. Whether such a layer would form, or last at a process's temperature, isn't tested here.", "the_layer_alone_in_rev-vdW-DF2": {"copies_by_their_bonds": {"I to 1 Si": 6}}, "known_errors": ["Against 9 binding energies of H, O and small molecules on Ru, Rh and Ir, derived from measurements, the mean absolute error was 0.33 eV (29% of the mean size) in rev-vdW-DF2, 0.49 (43%) in r²SCAN+rVV10, 0.33 (29%) in optB88-vdW and 0.29 (25%) in RPBE. In rev-vdW-DF2, all of them were too strong. RPBE's error is mostly that of NH₃ and two alkanes, which it binds too weakly or not at all. In rev-vdW-DF2, 7 differences between them of over 0.2 eV (0.61 on average) were 25% off, and 100% had the right sign. So rev-vdW-DF2 missed our pass mark (0.2 eV and 25%, with differences under 50% off and 85% right in sign). Trends between faces are barely tested. No measured case had a halogen, a precursor or a large ligand, or was on Mo or a compound.", "In all 26 whole reactions that were checked against tabulated enthalpies (of metal halides, carbonyls and RuO₄), all four methods put the way from the gaseous precursor to the film too far uphill, by a mean 1.6 to 1.9 eV a molecule (47% to 57% of the mean size). Their spread doesn't show this error, and how it's shared among the steps is unknown.", "That check is of clean faces. Among spectators only two values were checked, water's binding among O on Ru and CO's barrier to burning among O on Rh (with 0.44 of a layer, against the measured 0.5), and the mean absolute error was 0.18 eV (20% of the mean size) in rev-vdW-DF2, 0.33 (37%) in r²SCAN+rVV10, 0.18 (21%) in optB88-vdW and 0.27 (30%) in RPBE. These are too few for a pass.", "A lower arrangement may exist. A fragment that is no step's reactant has seldom had such a start.", "Of 161 random states and tops on covered faces, a search twice as long from another seed found one lower by over 0.1 eV for 29 (18%), by 1.12 eV at most, and only a higher one for 25. It found one for 1 of the 2 that had none.", "In 14 random cases with no spin in the narrower cells, VASP's r²SCAN+rVV10 gave the saddles' heights over their two ends within 0.008 eV of this program's on average (1.0% of their mean size), and 0.04 eV at worst."], "search": "The learned potential PET-MAD relaxed 56 starts, and then 72 changes to the lowest. The starts brought the free molecule down onto the layer or into a hole in it, or took its poses from the clean face, so a lower form may lie behind a barrier. Another learned potential relaxed the lowest again. DFT relaxed 6 of the proposed structures.", "reaction": "Ni(CH2CHCH2)Cp(g) → Ni(CH2CHCH2)(Cp)*", "its_energy_eV": {"covered": {"rev-vdW-DF2": -1.01, "r²SCAN+rVV10": -1.14, "optB88-vdW": -1.19, "RPBE": 0.4, "range": "1.59 eV, 170% of their mean size (0.18 eV without RPBE)", "signs": "differ, but only by RPBE's"}, "clean": {"rev-vdW-DF2": -1.72, "r²SCAN+rVV10": -1.94, "optB88-vdW": -1.84, "RPBE": -0.45}}, "rise_from_the_clean_face_eV": {"rev-vdW-DF2": 0.71, "r²SCAN+rVV10": 0.8, "optB88-vdW": 0.65, "RPBE": 0.85, "range": "0.20 eV, 27% of their mean size (0.15 eV without RPBE)", "signs": "agree"}, "in_rev-vdW-DF2": {"bonded": "C to 1 Si; Ni to a spectator's I", "bonded_on_the_clean_face": "Ni to 1 Si; C to 1 Si", "bonds_to_the_slab_Å": {"C2–Si(s)": [1.93]}, "own_bonds_Å": {"Ni1–C5": 2.06, "C2–C5": 1.49, "Ni1–C7": 1.99, "C5–C7": 1.41, "Ni1–C10": 2.15, "Ni1–C12": 2.05, "C10–C12": 1.43, "Ni1–C14": 2.11, "C12–C14": 1.45, "Ni1–C16": 2.12, "C14–C16": 1.4, "Ni1–C18": 2.12, "C10–C18": 1.41, "C16–C18": 1.46}, "bader_charge_e": -0.19, "bader_charges_e": {"Ni1": 0.57, "C2": -0.61, "C5": -0.08, "C7": -0.14, "C10": -0.07, "C12": -0.11, "C14": -0.08, "C16": -0.1, "C18": -0.1}, "work_function_eV": {"the_layer_alone": 5.11, "with_it": 4.2}, "to_the_nearest_spectators_Å": ["Ni1–I(l) 2.59", "H4–I(l) 2.85", "H3–I(l) 3.04"], "structure_Å": "Ni1 0.00 0.00 4.13; C2 -0.04 1.74 1.83; H3 -1.02 1.24 1.84; H4 -0.21 2.77 2.20; C5 0.98 1.05 2.66; H6 1.70 1.74 3.11; C7 1.33 -0.31 2.69; H8 0.86 -1.05 2.03; H9 2.30 -0.61 3.10; C10 0.68 -0.73 6.03; H11 1.28 -1.63 6.17; C12 1.16 0.58 5.72; H13 2.21 0.86 5.61; C14 0.03 1.48 5.63; H15 0.09 2.55 5.42; C16 -1.13 0.72 5.78; H17 -2.15 1.07 5.71; C18 -0.73 -0.67 6.01; H19 -1.41 -1.50 6.14; Si(s) 0.24 1.90 -0.07; I(l) -1.89 -1.23 2.86; I(l) -1.58 5.25 2.49; I(l) -3.85 2.12 2.48"}, "notes": ["Ni(CH2CHCH2)(Cp)* is bound differently on the clean face (Ni to 1 Si; C to 1 Si), so the two faces' values are of unlike states."], "run_times": ["a search for a fragment's layers with the learned potential PET-MAD (119 atoms): 1,634 s on 16 vCPUs (AMD EPYC).", "anneals by molecular dynamics, and relaxations with a learned potential, and not DFT (114 atoms): 97 s on one shared H100.", "relaxations with a learned potential, and not DFT, 2 runs (114 to 133 atoms): 1 to 2 s each on one shared H100.", "rev-vdW-DF2 relaxation of a slab in our DFT code, 10 runs (114 to 133 atoms): 87 to 1,728 s each on 16 vCPUs (AMD EPYC, Intel Xeon).", "rev-vdW-DF2 single point on a slab in our DFT code, with a search for lower electronic states, 5 runs (114 to 133 atoms): 45 to 1,028 s each on 16 vCPUs (AMD EPYC, Intel Xeon).", "a search for a fragment's poses with the learned potential PET-MAD (127 atoms): 819 s on 16 vCPUs (AMD EPYC).", "a search for a fragment's poses among spectators with the learned potential PET-MAD, 2 runs (133 atoms): 1,433 to 1,568 s each on 16 vCPUs (AMD EPYC).", "r²SCAN+rVV10 single point on a slab in our DFT code, with a search for lower electronic states, 3 runs (114 to 133 atoms): 202 to 497 s each on 16 vCPUs (AMD EPYC, Intel Xeon).", "optB88-vdW single point on a slab in our DFT code, with a search for lower electronic states, 3 runs (114 to 133 atoms): 81 to 113 s each on 16 vCPUs (AMD EPYC, Intel Xeon).", "RPBE single point on a slab in our DFT code, with a search for lower electronic states, 3 runs (114 to 133 atoms): 66 to 195 s each on 16 vCPUs (AMD EPYC, Intel Xeon).", "rev-vdW-DF2 force constants of an adsorbate by finite differences in our DFT code, 4 runs (133 atoms): 524 to 767 s each on 16 vCPUs (AMD EPYC).", "rev-vdW-DF2 relaxation with a molecule's height held in our DFT code, with the learned potential PET-MAD choosing the steps, 2 runs (133 atoms): 306 to 488 s each on 16 vCPUs (AMD EPYC)."]}